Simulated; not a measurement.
{"formula": "Ca2Ga2SiO6(OH)2", "space_group": "I-42m", "property": "Seebeck coefficient against doping and temperature", "of": {"carriers": "holes"}, "method": {"name": "Boltzmann equation at a constant relaxation time, on HSE06's bands with spin–orbit coupling, as our own script fitted them to its levels and r²SCAN's", "program": "The DFT code and BoltzTraP2 26.3.1", "known_error": "In our only tests with gaps over 1 eV in r²SCAN, on three oxides and TiCoSb, whose gaps reach 2.2 eV, it fell short of all 14 measured coefficients, typically by a third."}, "notes": ["BoltzTraP2 interpolated the bands from 68 k-points that symmetry leaves distinct, and misses further points near the edges by about 1 meV.", "Each mass is that of one parabolic band with as many holes and the same conductivity or Seebeck coefficient.", "The values without an axis are for grains of all orientations side by side.", "While one sign of carrier conducts, the coefficient depends on how the relaxation time changes with energy, and not on its length. The second set of values has scattering in proportion to the density of states, which in doped crystals missed measurements by more, nearly always falling short, and sometimes had the wrong sign.", "Doping only moves the Fermi level in the static crystal's bands, which is crude at 10²¹ per cm³. Phonon drag and polarons are left out, and whether the crystal can be so doped or so heated isn't calculated.", "The remaining notes are on the crystal's structure and ground state.", "The gap in r²SCAN is typically 20 to 30% too narrow, by our tests."], "caution": "Some of these results are doubtful; see the notes after them.", "values": {"net_doping_per_cm3": [1e+18, 1e+19, 1e+20, 1e+21], "seebeck_coefficient_microvolt_per_K": {"300 K": [785, 586, 387, 184], "600 K": [819, 621, 422, 221], "900 K": [848, 650, 452, 252]}, "seebeck_coefficient_with_scattering_by_density_of_states_microvolt_per_K": {"300 K": [781, 583, 384, 183], "600 K": [823, 624, 426, 226], "900 K": [861, 663, 464, 266]}, "seebeck_coefficient_by_axis_microvolt_per_K": {"a": {"300 K": [784, 585, 386, 183], "600 K": [815, 617, 418, 216], "900 K": [843, 645, 446, 246]}, "c": {"300 K": [801, 603, 405, 207], "600 K": [862, 664, 466, 268], "900 K": [890, 692, 494, 295]}}, "conductivity_over_relaxation_time_1e18_per_ohm_m_s": {"300 K": [0.0024, 0.024, 0.24, 2.2], "600 K": [0.0013, 0.013, 0.13, 1.2], "900 K": [0.00086, 0.0086, 0.086, 0.81]}, "conductivity_over_relaxation_time_by_axis_1e18_per_ohm_m_s": {"a": {"300 K": [0.0034, 0.034, 0.33, 3.0], "600 K": [0.0018, 0.018, 0.18, 1.6], "900 K": [0.0011, 0.011, 0.11, 1.1]}, "c": {"300 K": [0.00053, 0.0053, 0.053, 0.49], "600 K": [0.00037, 0.0037, 0.037, 0.35], "900 K": [0.0003, 0.003, 0.03, 0.29]}}, "fermi_level_below_the_valence_band_top_eV": {"300 K": [-0.2, -0.14, -0.08, -0.02], "600 K": [-0.44, -0.32, -0.2, -0.08], "900 K": [-0.69, -0.51, -0.33, -0.15]}, "conductivity_mass_in_electron_masses": {"300 K": [12, 12, 12, 13], "600 K": [22, 22, 22, 24], "900 K": [33, 33, 33, 35]}, "seebeck_mass_in_electron_masses": {"300 K": [9.5, 9.5, 9.4, 8.4], "600 K": [6.2, 6.2, 6.2, 5.8], "900 K": [5.2, 5.2, 5.2, 5.0]}, "highest_power_factor_over_relaxation_time_1e10_W_per_m_K2_s": {"300 K": 7.5, "600 K": 5.9, "900 K": 5.1}, "doping_at_that_power_factor_per_cm3": {"300 K": 9e+20, "600 K": 1e+21, "900 K": 1e+21}, "seebeck_coefficient_at_that_power_factor_microvolt_per_K": {"300 K": 198, "600 K": 221, "900 K": 252}, "gap_of_these_bands_eV": 5.54}, "structure": {"cell": {"a": 8.935, "c": 8.91}, "sites": [["Ca", "8i", 0.1399, 0.1399, 0.3576], ["Ga", "8f", 0.2559, 0, 0], ["H", "8i", 0.1845, 0.1845, 0.6591], ["Si", "4d", 0, 0.5, 0.25], ["O", "8i", 0.1145, 0.1145, 0.6172], ["O", "8i", 0.1497, 0.1497, 0.0896], ["O", "16j", 0.0867, 0.3763, 0.8536]], "relaxed_in": "r²SCAN", "starting_structure": "a calculated one from the Materials Project"}, "ground_state": {"method": "r²SCAN", "program": "dft", "energy_above_hull_meV_per_atom": 0, "magnetic_order": "none"}, "notes_on_the_results": {"notes": ["The holes are so heavy that they may hop rather than move in bands, which the calculation assumes.", "The bands are r²SCAN's, corrected by a fit to HSE06's own levels at 35 k-points. Near the edges the fit misses a point that is left out of it by about 1 meV, on average.", "The bands have a gap of 5.54 eV, against a gap of 4.36 eV in r²SCAN with spin–orbit coupling.", "Within 0.3 eV of their top, the valence bands have maxima at Γ (one valley, shared by 2 bands), at the zone-boundary point k = (1, 0, 0) (one valley, 0.08 eV lower), at a point near k = (0.35, 0.35, 0) (4 valleys, in one spin–orbit branch, 0.12 eV lower), at the zone-boundary point k = (0.5, 0.5, 0.5) (2 valleys, in one spin–orbit branch, 0.15 eV lower) and further off at other points. Here k is in the reciprocal axes of the conventional cell. Valleys with a barrier of under 15 meV between them count as one. Where the coupling parts the spins, a valley that is named for a point may lie beside it.", "The highest power factor is sought among the dopings of 10¹⁷ to 10²¹ per cm³ that give the coefficient the carriers' own sign, and leave the Fermi level within 0.5 eV of the gap. At 600 and 900 K it is still rising at one of those limits.", "The remaining notes are on the crystal's structure and ground state.", "The crystal's relaxation began in space group I-4 with 30 atoms in the primitive cell, and ended within 0.03 Å of the higher symmetry of space group I-42m."]}, "run_times": {"this_property": ["r²SCAN+SOC single point with band energies, 4 runs (30 atoms, 3×3×3 k-mesh): from 11 s (bands at 5 k-points) to 2.1 min (bands at 52 k-points) on 16 vCPUs, summing to 3.3 min.", "Gaussian-process model of a hybrid's correction to the bands, 3 runs: 1 to 2 s each on 4 vCPUs (AMD EPYC), summing to 4 s.", "HSE06+SOC single point with band energies, 5 runs (30 atoms, 16 k-points, bands at 6 k-points, light settings): 2.3 to 4.5 min each on 32 vCPUs (Intel Xeon), summing to 16 min.", "BoltzTraP2, band interpolation and Boltzmann transport (30 atoms, 36 bands, 68 irreducible k-points): 9 s on 4 vCPUs (AMD EPYC).", "BoltzTraP2, band interpolation and search for valleys (30 atoms, 36 bands, 68 irreducible k-points): 3 s on 4 vCPUs (AMD EPYC).", "Together these used 9.3 vCPU-hours."]}}